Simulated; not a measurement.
{"formula": "GaMo4Te4Se4", "space_group": "F-43m", "property": "surface energy and band edges", "of": {"face": "(1 1 1)", "terminations": ["half a plane of Ga, with Mo at 1.37 Å beneath it as cut", "half a plane of Ga, with Se at 0.68 Å beneath it as cut"]}, "method": {"name": "r²SCAN on a slab", "program": "dft"}, "notes": ["The cut leaves half of one plane on each side, and a face that ends in a whole plane can have very different values.", "The cut breaks 6.0 Mo–Te (2.93 to 2.97 Å) and 4.0 Ga–Te (2.55 to 2.56 Å) bonds per nm², for the two new faces together.", "The slab's two sides differ, so its energy and stress are their means, and any pair of numbers is in the order of the terminations.", "The slab is bare and stoichiometric. A learned potential (PET-OMat) chose its cut.", "The values leave out spin–orbit coupling.", "The remaining notes are on the crystal's structure and ground state.", "r²SCAN can choose the wrong magnetic order, or give one to a crystal that really has none."], "caution": "Some of these results are doubtful; see the notes after them.", "structure": {"cell": {"a": 10.74}, "sites": [["Ga", "4a", 0, 0, 0], ["Mo", "16e", 0.405, 0.405, 0.405], ["Te", "16e", 0.1372, 0.1372, 0.1372], ["Se", "16e", 0.6304, 0.6304, 0.6304]], "relaxed_in": "r²SCAN", "starting_structure": "a calculated one from the Materials Project", "slab": {"atoms": 78, "thickness_A": 18.5, "surface_cell": {"a": 7.6, "b": 13.21, "gamma": 90.4}}}, "values": {"mean_surface_energy_J_per_m2": null, "ionisation_energy_eV": null, "electron_affinity_eV": null}, "ground_state": {"method": "r²SCAN", "program": "dft", "energy_above_hull_meV_per_atom": 0, "magnetic_order": "ferromagnetic", "kind_of_order_is_decided_in_this_method": false}, "notes_on_the_results": {"notes": ["As cut, the slab has an electric field inside, from a polar cut or from charge that passes between its sides, and it wasn't relaxed. Another termination of this face needn't have one. Such a field tilts a slab's levels, and makes its energy depend on its thickness. So its figures are unreliable, and none is given as a value.", "The remaining notes are on the crystal's structure and ground state.", "The magnetic order is undecided, since the lowest states are too close to rank with confidence.", "A distortion to a lower symmetry strains the crystal by up to 0.9% and shifts atoms by up to 0.05 Å, which is averaged out in the structure that is given.", "In r²SCAN, a gap as narrow as this crystal's is often half the real one, or less."], "on_the_method": {"known_error": "None applies, since it gives no value."}}, "run_times": {"this_property": ["The learned potential PET-OMat, first guess at the structure, which DFT may not use (13 atoms): 26 s on 4 vCPUs (AMD EPYC).", "The learned potential PET-OMat, screening and relaxations of candidate slabs, 3 runs (at most 96 atoms): from 2.1 min (1 face) to 6.2 min (8 faces) on 16 vCPUs (AMD EPYC), summing to 11 min.", "r²SCAN relaxation in a fixed cell (26 atoms, 9 k-points, spin-polarised, cell with vacuum, 7 steps): 6 s on one H100 GPU.", "r²SCAN single point, 18 runs (spin-polarised): from 24 s (26 atoms, 9 k-points, cell with vacuum) to 13 min (78 atoms, 12 k-points, cell with vacuum) on 16 vCPUs (AMD EPYC), summing to 63 min.", "r²SCAN single point, 2 runs (13 atoms, spin-polarised): 68 s (112 k-points) and 69 s (96 k-points) on 4 vCPUs (AMD EPYC).", "r²SCAN single point, 2 runs (78 atoms, 40 k-points, spin-polarised, cell with vacuum): 21 to 45 min each on 32 vCPUs (Intel Xeon).", "r²SCAN relaxation in a fixed cell, 6 runs (spin-polarised, cell with vacuum): from 77 s (26 atoms, 9 k-points, 9 steps) to 10 min (78 atoms, 6 k-points, 12 steps) on 16 vCPUs (AMD EPYC), summing to 22 min.", "r²SCAN relaxation in a fixed cell (78 atoms, 15 k-points, spin-polarised, cell with vacuum, 5 steps): 4.8 min on 32 vCPUs (AMD EPYC).", "r²SCAN single point with band energies, 2 runs (spin-polarised, cell with vacuum): 1.9 min (39 atoms, 16 k-points, bands at 13 k-points) and 17 min (78 atoms, 40 k-points, bands at 17 k-points) on 16 vCPUs (AMD EPYC).", "r²SCAN single point with band energies, 2 runs (13 atoms, bands at 1 k-point, spin-polarised): 22 s (3×3×3 k-mesh) and 41 s (4×4×4 k-mesh) on 4 vCPUs (AMD EPYC).", "HSE06 single point with band energies, 2 runs (13 atoms, 3×3×3 k-mesh, bands at 2 k-points, spin-polarised): 71 to 82 s each on 16 vCPUs (AMD EPYC).", "PBEsol+U single point, 2 runs (13 atoms, 2×2×2 k-mesh, spin-polarised): 7 s each on 4 vCPUs.", "PBEsol+U search for the lowest filling of the orbitals (13 atoms, 2×2×2 k-mesh, spin-polarised, light settings): 5.9 min on 4 vCPUs (AMD EPYC).", "HSE06 single point, 3 runs (spin-polarised, cell with vacuum): from 2.8 min (26 atoms, 9 k-points) to 15 min (52 atoms, 6 k-points) on 16 vCPUs (AMD EPYC), summing to 21 min.", "Together these used 75 vCPU-hours and 6 s of an H100.", "These runs were for 4 cuts of its faces together."]}}